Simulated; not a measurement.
{"material": "amorphous Hf₀.₆Si₀.₄O₂ on 4H-SiC", "family": "amorphous insulators on GaN and silicon carbide", "design": {"channel": "4H-SiC", "host": "Hf", "guest": "Si", "share": 0.4, "nitrogen": 0}, "what": "one cell of amorphous Hf₀.₆Si₀.₄O₂", "formula": "Hf21O70Si14", "method": "Quenched from the melt with the learned potential PET-MAD, which also gave the vibrations, and relaxed with its cell in r²SCAN (our DFT code). The gap with vibrations is from one snapshot, so its difference from the gap at rest is noisy. A gap is at Γ. It passes over one filled level for every 20 anions, and up to as many empty ones that are spread over fewer than ten atoms. The optical permittivity is from r²SCAN in VASP.", "check_against_measurements": {"summary": "Barriers for holes were compared with 18 photoemission values from three groups, mostly of simple oxides on GaN. A change of insulator within one group's values was 0.63 eV off, against 1.03 eV for predicting no change, but among the metal oxides alone it was hardly better than predicting no change. Barriers for electrons failed the same check (1.6 eV off, no better than no change), and oxynitrides, the interface's own dipole and the other properties are unchecked.", "properties": {"barrier for holes": {"bar": "missed, with an error in a change of 0.63 eV, where 0.5 was allowed and predicting no change gives 1.03", "least_change_taken_as_resolved": "0.65 eV"}}, "failed": {"barrier for electrons": "an error in a change of 1.63 eV, against a bar of 0.50 and 1.60 for predicting no change"}}, "caveats": ["The hybrid's gaps of these glasses can miss those of real films by about 2 eV either way. Silica's is 9.9 eV against a measured 8.9 (Afanas'ev and Stesmans, 2000), and MgO's barriers on GaN are 2.3 eV for holes and 0.1 for electrons, against a measured 1.2 and 2.8 (Supardan and colleagues, 2019)."], "caution": "Some of these results are doubtful; see the notes after them.", "quench_ps": 13.8, "partly_crystallised": false, "density_g_cm3": 5.402, "optical_permittivity_zz": 2.932, "gap_ev": {"r2scan": 5.252, "hse06": 6.335, "dielectric_dependent_pbe0": 7.976, "dielectric_dependent_pbe0_with_vibrations": 7.633}, "cations": {"Hf": {"anions_around": 5.524, "median_bond_angstrom": 2.082}, "Si": {"anions_around": 4.0, "median_bond_angstrom": 1.626}}, "largest_force_left_ev_angstrom": 0.062, "structure_from_learned_potential": {"lattice_angstrom": [[11.731, 0.0, 0.0], [0.0, 11.731, 0.0], [0.0, 0.0, 11.731]], "sites_fractional": [["O", 0.1483, 0.4706, 0.559], ["O", 0.8425, 0.0785, 0.0049], ["O", 0.688, 0.2833, 0.8923], ["O", 0.2872, 0.9006, 0.9766], ["O", 0.1181, 0.6584, 0.3771], ["O", 0.5123, 0.3293, 0.489], ["Hf", 0.3743, 0.2646, 0.7466], ["Hf", 0.6524, 0.6639, 0.8136], ["Si", 0.561, 0.4494, 0.4537], ["Hf", 0.7864, 0.4471, 0.9302], ["Hf", 0.5192, 0.0277, 0.683], ["Hf", 0.2752, 0.9669, 0.5548], ["Hf", 0.791, 0.093, 0.1601], ["O", 0.3007, 0.6534, 0.521], ["O", 0.8862, 0.2199, 0.2092], ["O", 0.0001, 0.6892, 0.7688], ["Hf", 0.0447, 0.9629, 0.6668], ["O", 0.2612, 0.8495, 0.4072], ["O", 0.0516, 0.3141, 0.4266], ["Si", 0.9153, 0.3506, 0.1777], ["O", 0.2905, 0.0694, 0.4204], ["O", 0.8817, 0.3747, 0.0453], ["Si", 0.4464, 0.4565, 0.2244], ["Hf", 0.1378, 0.1672, 0.4207], ["O", 0.8915, 0.4117, 0.7953], ["O", 0.5481, 0.2153, 0.704], ["O", 0.6857, 0.6189, 0.175], ["O", 0.6814, 0.4908, 0.7869], ["O", 0.4746, 0.5457, 0.4987], ["O", 0.5862, 0.7833, 0.4498], ["Si", 0.9185, 0.7137, 0.6604], ["Hf", 0.2025, 0.3454, 0.1947], ["O", 0.0881, 0.9792, 0.0607], ["Si", 0.9273, 0.9577, 0.3564], ["O", 0.4461, 0.2772, 0.8979], ["O", 0.0994, 0.9655, 0.8176], ["O", 0.1886, 0.2019, 0.2617], ["O", 0.8188, 0.956, 0.4437], ["Hf", 0.4214, 0.1832, 0.4564], ["O", 0.2181, 0.2917, 0.8038], ["O", 0.432, 0.912, 0.2564], ["O", 0.2028, 0.3094, 0.032], ["O", 0.4307, 0.0075, 0.8284], ["Si", 0.1836, 0.232, 0.9211], ["O", 0.6954, 0.8221, 0.8332], ["O", 0.3699, 0.1165, 0.6326], ["O", 0.1389, 0.0793, 0.586], ["Hf", 0.5086, 0.0572, 0.2001], ["O", 0.5352, 0.6799, 0.6982], ["O", 0.6562, 0.0067, 0.2758], ["Hf", 0.6523, 0.9407, 0.4434], ["O", 0.1004, 0.7619, 0.0111], ["O", 0.6304, 0.1635, 0.1132], ["Si", 0.5931, 0.5783, 0.08], ["O", 0.4557, 0.1774, 0.295], ["O", 0.0439, 0.3946, 0.1984], ["O", 0.2549, 0.1144, 0.9265], ["O", 0.7698, 0.2709, 0.6868], ["O", 0.3315, 0.6995, 0.2992], ["O", 0.4344, 0.0602, 0.0474], ["Hf", 0.3116, 0.4517, 0.527], ["O", 0.4473, 0.3482, 0.1395], ["O", 0.826, 0.4244, 0.2554], ["O", 0.8963, 0.8534, 0.6607], ["O", 0.9783, 0.6842, 0.5428], ["O", 0.6729, 0.0796, 0.7926], ["Hf", 0.9416, 0.2484, 0.7643], ["Si", 0.3211, 0.8382, 0.2732], ["Hf", 0.5541, 0.2877, 0.0209], ["Si", 0.3539, 0.0184, 0.9431], ["O", 0.3245, 0.4474, 0.2899], ["O", 0.2215, 0.8536, 0.1825], ["Hf", 0.7509, 0.5518, 0.3142], ["Si", 0.2427, 0.7053, 0.4087], ["O", 0.0442, 0.2003, 0.9026], ["Hf", 0.785, 0.4609, 0.6498], ["O", 0.5433, 0.0636, 0.4998], ["Hf", 0.9592, 0.7287, 0.9237], ["O", 0.0142, 0.0577, 0.3909], ["O", 0.9948, 0.8382, 0.3758], ["O", 0.036, 0.287, 0.6418], ["Hf", 0.4702, 0.7231, 0.5556], ["O", 0.4222, 0.8858, 0.6076], ["O", 0.8837, 0.6446, 0.3474], ["Hf", 0.7758, 0.943, 0.7596], ["O", 0.6363, 0.4478, 0.0371], ["O", 0.9201, 0.4516, 0.5541], ["O", 0.8303, 0.6136, 0.9396], ["O", 0.9091, 0.0749, 0.7529], ["O", 0.5619, 0.4619, 0.3124], ["O", 0.3728, 0.4117, 0.6729], ["Si", 0.9907, 0.7063, 0.4084], ["O", 0.6642, 0.9361, 0.6269], ["O", 0.2822, 0.2897, 0.4808], ["O", 0.5817, 0.6503, 0.9656], ["Si", 0.1749, 0.8724, 0.0539], ["Si", 0.0414, 0.3863, 0.5417], ["Hf", 0.991, 0.028, 0.9368], ["O", 0.4703, 0.5662, 0.1433], ["O", 0.8988, 0.8805, 0.8991], ["O", 0.1587, 0.8583, 0.6079], ["O", 0.6931, 0.4831, 0.4857], ["O", 0.8828, 0.9687, 0.2276], ["O", 0.8005, 0.639, 0.6764], ["Si", 0.6694, 0.2179, 0.7704]]}, "structure_after_r2scan": {"lattice_angstrom": [[11.764, -0.395, -0.106], [-0.395, 11.704, -0.115], [-0.106, -0.115, 11.761]], "sites_fractional": [["O", 0.1556, 0.4647, 0.5625], ["O", 0.8446, 0.0718, 0.9984], ["O", 0.6875, 0.2777, 0.8985], ["O", 0.2912, 0.917, 0.9889], ["O", 0.1114, 0.6544, 0.3822], ["O", 0.5154, 0.3296, 0.495], ["Hf", 0.3794, 0.2637, 0.7416], ["Hf", 0.6529, 0.6567, 0.814], ["Si", 0.564, 0.452, 0.4591], ["Hf", 0.7825, 0.4465, 0.9325], ["Hf", 0.5147, 0.026, 0.6819], ["Hf", 0.2683, 0.9663, 0.5507], ["Hf", 0.796, 0.0877, 0.1539], ["O", 0.3044, 0.6476, 0.5113], ["O", 0.8989, 0.2174, 0.1981], ["O", 0.9983, 0.6989, 0.7646], ["Hf", 0.0387, 0.9811, 0.6611], ["O", 0.2662, 0.8428, 0.4073], ["O", 0.0482, 0.3017, 0.4379], ["Si", 0.9178, 0.3528, 0.1755], ["O", 0.2873, 0.0648, 0.4134], ["O", 0.8834, 0.3828, 0.0454], ["Si", 0.4515, 0.4481, 0.2256], ["Hf", 0.1407, 0.1667, 0.414], ["O", 0.8913, 0.4176, 0.8018], ["O", 0.5493, 0.2133, 0.7058], ["O", 0.6932, 0.61, 0.1737], ["O", 0.6803, 0.483, 0.7847], ["O", 0.48, 0.5468, 0.4997], ["O", 0.5728, 0.7898, 0.4473], ["Si", 0.9144, 0.7222, 0.6585], ["Hf", 0.2007, 0.3538, 0.1921], ["O", 0.086, 0.978, 0.0603], ["Si", 0.9233, 0.9487, 0.3517], ["O", 0.4468, 0.2836, 0.894], ["O", 0.1004, 0.9855, 0.8105], ["O", 0.1839, 0.2086, 0.2549], ["O", 0.8184, 0.9402, 0.4411], ["Hf", 0.4247, 0.1784, 0.4563], ["O", 0.226, 0.2814, 0.8005], ["O", 0.429, 0.9106, 0.2462], ["O", 0.2085, 0.3315, 0.0276], ["O", 0.4159, 0.0277, 0.8268], ["Si", 0.188, 0.2415, 0.9234], ["O", 0.6935, 0.8194, 0.8367], ["O", 0.371, 0.1133, 0.6252], ["O", 0.1449, 0.0885, 0.58], ["Hf", 0.5173, 0.0566, 0.2004], ["O", 0.5361, 0.6793, 0.6983], ["O", 0.6576, 0.0094, 0.2812], ["Hf", 0.6519, 0.9435, 0.4459], ["O", 0.1054, 0.7631, 0.0048], ["O", 0.6431, 0.1607, 0.1171], ["Si", 0.5962, 0.5689, 0.0785], ["O", 0.4691, 0.1716, 0.2988], ["O", 0.0467, 0.4044, 0.2025], ["O", 0.2489, 0.125, 0.9493], ["O", 0.7711, 0.2666, 0.693], ["O", 0.3168, 0.6959, 0.2865], ["O", 0.4465, 0.0925, 0.0416], ["Hf", 0.3157, 0.4475, 0.5272], ["O", 0.4518, 0.336, 0.1448], ["O", 0.8243, 0.4103, 0.2561], ["O", 0.8888, 0.8588, 0.6614], ["O", 0.968, 0.6922, 0.5401], ["O", 0.6668, 0.0758, 0.7946], ["Hf", 0.9386, 0.2549, 0.7765], ["Si", 0.3155, 0.8362, 0.2699], ["Hf", 0.5476, 0.271, 0.0234], ["Si", 0.3514, 0.0385, 0.9469], ["O", 0.3311, 0.444, 0.2916], ["O", 0.2117, 0.8588, 0.1872], ["Hf", 0.7507, 0.5368, 0.3105], ["Si", 0.2414, 0.6984, 0.4033], ["O", 0.0467, 0.2096, 0.9094], ["Hf", 0.7894, 0.4602, 0.6533], ["O", 0.5433, 0.063, 0.5035], ["Hf", 0.9598, 0.7315, 0.92], ["O", 0.0113, 0.053, 0.3908], ["O", 0.9942, 0.8345, 0.3642], ["O", 0.034, 0.2888, 0.6558], ["Hf", 0.4678, 0.7253, 0.5596], ["O", 0.4113, 0.8834, 0.6115], ["O", 0.8838, 0.6351, 0.3429], ["Hf", 0.7716, 0.9436, 0.7625], ["O", 0.6337, 0.4393, 0.0364], ["O", 0.9252, 0.4462, 0.5617], ["O", 0.8243, 0.6171, 0.935], ["O", 0.9066, 0.0787, 0.7547], ["O", 0.565, 0.4588, 0.3172], ["O", 0.3785, 0.4124, 0.6722], ["Si", 0.9884, 0.7058, 0.4067], ["O", 0.659, 0.9359, 0.6282], ["O", 0.2871, 0.2848, 0.4763], ["O", 0.5835, 0.6396, 0.9651], ["Si", 0.1744, 0.8786, 0.0563], ["Si", 0.0419, 0.3803, 0.5502], ["Hf", 0.9963, 0.0316, 0.9359], ["O", 0.4755, 0.5566, 0.1443], ["O", 0.904, 0.8797, 0.895], ["O", 0.1394, 0.8683, 0.6028], ["O", 0.6986, 0.4842, 0.4884], ["O", 0.8762, 0.9622, 0.2241], ["O", 0.7979, 0.6388, 0.6775], ["Si", 0.6694, 0.2144, 0.7746]]}, "notes_on_the_results": {"known_limit": "Against 12 measured cases on GaN and SiC, ten of this method's conduction edges were within about 0.8 eV, as often high as low. MgO's was about 3 eV too low, and that of an oxide of Al and Ti 1.5 eV too high. So a change in the barrier for electrons between insulators was no better than predicting none. "}, "run_times": ["r²SCAN and HSE06 on the channel's crystal in our DFT code (8 atoms): 8 s on 16 vCPUs (Intel Xeon).", "melt, quench and vibrations of the glass with PET-MAD, 6 runs (105 atoms): 1,187 to 1,259 s each on 4 vCPUs (Intel Xeon).", "r²SCAN relaxation of the glass in our DFT code, 6 runs (105 atoms): 178 to 429 s each on 16 vCPUs (AMD EPYC, Intel Xeon).", "levels of the glass in our DFT code, once with HSE06 and twice with dielectric-dependent PBE0, 6 runs (105 atoms): 356 to 573 s each on 16 vCPUs (AMD EPYC, Intel Xeon).", "melt and quench of the insulator on the channel with PET-MAD, 10 runs (279 atoms): 762 to 1,718 s each on 16 vCPUs (AMD EPYC, Intel Xeon).", "r²SCAN relaxation of the stack in our DFT code, 10 runs (375 atoms): 194 to 425 s each on 16 vCPUs (AMD EPYC, Intel Xeon)."]}